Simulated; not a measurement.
{"reaction": "BiEtCl2 → BiCl2 + Et", "what": "Loss of Et from dichloro(ethyl)bismuth as a radical, in the gas", "ligands": {"Et": "ethyl"}, "about": "Each species is calculated as one uncharged molecule in vacuum, in its lowest form found, whatever its form in a real solid, liquid or vapour. Molecules are chosen to fill series, and some have never been made.", "series": ["Loss of Et from MEtCl2 as a radical, in the gas", "Loss of X from BiCl2X as a radical, in the gas", "Loss of Et from BiEtZ2 as a radical, in the gas"], "method": {"program": "The DFT code, in Gaussian basis sets, with all electrons and scalar relativity (X2C).", "structures": "Shapes, conformers and spins were searched with the learned potential OrbMol-v2. The lowest few of each spin were then relaxed in PBE0-D3(BJ), which also gave the harmonic vibrations. That used x2c-TZVPPall on C and H, and the energies' basis on other atoms.", "energies": "Single points on those structures, each with a search for lower electronic states, in x2c-TZVPPall (quadruple zeta from K on) with added diffuse functions, and with no counterpoise correction. Open shells are unrestricted, and so is a singlet where that lowers it. Each species has the spin that is lowest in ωB97M-V, which is the main method. ωB97M(2) is a double hybrid.", "CCSD(T)": "On restricted Hartree–Fock orbitals, in x2c-TZVPPall, plus MP2's change on going to x2c-QZVPPall with added diffuse functions. Hf to Hg instead have cc-pwCVTZ-PP and cc-pwCVQZ-PP, with core potentials. The valence is correlated, with any shells just under it, and the rest is frozen. It isn't extrapolated to a complete basis.", "thermal_terms": "An ideal gas at 1 bar, of rigid rotors with PBE0-D3(BJ)'s unscaled harmonic vibrations. The entropy of modes under about 100 cm⁻¹ is damped by Grimme's formula. Only one conformer counts, so entropies and free energies of floppy molecules are rough. All the methods share these terms, and the spin–orbit shift.", "charges_and_bond_orders": "Intrinsic charges and spin populations come from the DFT code's own form of intrinsic atomic orbitals, and bond orders are Wiberg–Mayer indices in similar orbitals.", "spin_orbit_coupling": "Its shift is that of self-consistent two-component PBE0, in a triple-zeta basis with spin–orbit core potentials on heavy atoms. A light degenerate radical has its first-order lowering instead, and a free F, Cl or Br atom has its hydride's shift plus that lowering (an atom's from the DFT code's built-in PBE atom)."}, "check_against_measurements": "This reaction counts as unchecked, as the check had too few cases like it. On 36 measured main-group bond enthalpies (nearly all to H, halogens or alkyls, and none of them to Ga or In), ωB97M-V is off by a mean of 10 kJ/mol (3.1%), and passes the marks that were set beforehand.", "check_of_the_search": "Of 139 random reactions that were searched again, with 2.5 times the effort and other random starts, 0 of 263 species and 2 of 32 saddles came out over 4 kJ/mol lower. The largest fall in a barrier was 41 kJ/mol (13%). The reaction enthalpies moved by a mean of 0.1 kJ/mol (0.04%). That leaves out 1 whose repeat hadn't ended.", "products_less_reactants": {"enthalpy_at_298_K_kJ_per_mol": {"ωB97M-V": 197.7, "PBE0-D3(BJ)": 195.1, "r²SCAN-D4": 179.8, "ωB97M(2)": 207.0, "CCSD(T)": 205.7}, "agreement": "The 5 values agree on its sign. They span 27 kJ/mol, or 14% of ωB97M-V's.", "its_parts_kJ_per_mol": {"ωB97M-V electronic energy": 222.5, "spin–orbit shift": -12.5, "PBE0-D3(BJ) zero-point energy": -15.3, "heating to 298 K": 2.9}, "PBE0-D3(BJ)_entropy_at_298_K_J_per_mol_K": 186, "ωB97M-V_Gibbs_energy_at_1_bar_kJ_per_mol": {"298 K": 142, "500 K": 104, "700 K": 65}, "D3(BJ)_dispersion's_part_of_PBE0's_value_kJ_per_mol": 13.2}, "the_broken_bond_in_PBE0-D3(BJ)": {"ligand": "Et", "distances_Å": {"Bi–C": 2.247}, "bond_order": 0.92, "relaxed_force_constant_N_per_m": 173, "ligand's_intrinsic_charge_e": -0.17, "ligand's_Bader_charge_e": -0.23, "electronic_energy_to_part_the_unrelaxed_fragments_kJ_per_mol": 245, "their_relaxation_afterwards_kJ_per_mol": {"the rest": 0, "the ligand": -25}}, "ceilings_on_the_rate": {"method": "A rough ceiling, as no path was searched: the equilibrium constant, times the rate at which the two products would rejoin if every collision of hard spheres 5 Å across did so, and at most kT/h. A barrier to rejoining, a change of spin or the need to line up makes the real rate lower, perhaps by powers of ten. It's the forward rate alone, in the high-pressure limit, so a small molecule at a reactor's pressure can be far slower, and a surface far faster. The rates aren't checked against measurements, and an error of 10 kJ/mol changes one 8-fold at 300 °C. The methods share their entropies, whose error can be tenfold too, and isn't in the spread.", "200 °C": {"log10_of_the_rate_per_s": {"ωB97M-V": -2.1, "PBE0-D3(BJ)": -1.9, "r²SCAN-D4": -0.2, "ωB97M(2)": -3.2, "CCSD(T)": -3.0}, "spread_across_methods_in_powers_of_ten": 3.0, "in_ωB97M-V": {"set_by": "the products' parting", "ΔH_kJ_per_mol": 197, "log10_of_the_prefactor_of_exp(−ΔH/RT)_per_s": 19.6}}, "300 °C": {"log10_of_the_rate_per_s": {"ωB97M-V": 1.7, "PBE0-D3(BJ)": 1.9, "r²SCAN-D4": 3.3, "ωB97M(2)": 0.8, "CCSD(T)": 0.9}, "spread_across_methods_in_powers_of_ten": 2.5, "in_ωB97M-V": {"set_by": "the products' parting", "ΔH_kJ_per_mol": 196, "log10_of_the_prefactor_of_exp(−ΔH/RT)_per_s": 19.5}}, "400 °C": {"log10_of_the_rate_per_s": {"ωB97M-V": 4.3, "PBE0-D3(BJ)": 4.5, "r²SCAN-D4": 5.7, "ωB97M(2)": 3.6, "CCSD(T)": 3.7}, "spread_across_methods_in_powers_of_ten": 2.1, "in_ωB97M-V": {"set_by": "the products' parting", "ΔH_kJ_per_mol": 195, "log10_of_the_prefactor_of_exp(−ΔH/RT)_per_s": 19.4}}}, "species": [{"species": "BiEtCl2", "name": "dichloro(ethyl)bismuth", "formula": "C2H5BiCl2", "spin": "singlet", "starts_relaxed": {"by the learned potential": 24, "by DFT, until clearly higher": 2}, "in_PBE0-D3(BJ)": {"bonds_to_the_centre": [{"ligand": "Et", "count": 1, "distances_Å": {"Bi–C": 2.247}, "bond_order": 0.92, "relaxed_force_constant_N_per_m": 173, "ligand's_intrinsic_charge_e": -0.17}, {"ligand": "Cl", "count": 2, "distances_Å": {"Bi–Cl": 2.444}, "bond_order": 0.82, "relaxed_force_constant_N_per_m": 188, "ligand's_intrinsic_charge_e": -0.41}], "angles_degrees": {"C–Bi–Cl": [94], "Cl–Bi–Cl": [99]}, "centre's_charge_e": {"intrinsic": 1.0, "Bader": 1.33}, "dipole_moment_D": 3.93, "highest_filled_level_eV": -7.46, "orbital_gap_eV": 5.56, "zero_point_energy_kJ_per_mol": 175.8, "entropy_at_298_K_J_per_mol_K": 388, "strongest_harmonic_infrared_bands_[cm⁻¹,km/mol]": [[318, 64], [335, 28], [1205, 22], [1491, 12], [3047, 42]], "atoms_Å": "Bi 0.000 0.000 0.000; C 1.440 -2.600 -1.161; C 0.054 -2.018 -0.988; H 2.067 -1.954 -1.777; H 1.938 -2.731 -0.200; H 1.387 -3.578 -1.647; H -0.584 -2.646 -0.360; H -0.455 -1.867 -1.944; Cl 1.432 -0.678 1.861; Cl 1.703 0.956 -1.468"}}, {"species": "BiCl2", "name": "bismuth dichloride", "formula": "BiCl2", "spin": "doublet", "⟨S²⟩_in_ωB97M-V": 0.753, "starts_relaxed": {"by the learned potential": 8, "by DFT, until clearly higher": 3}, "in_PBE0-D3(BJ)": {"bonds_to_the_centre": [{"ligand": "Cl", "count": 2, "distances_Å": {"Bi–Cl": 2.427}, "bond_order": 0.91, "relaxed_force_constant_N_per_m": 201, "ligand's_intrinsic_charge_e": -0.38}], "angles_degrees": {"Cl–Bi–Cl": [99]}, "centre's_charge_e": {"intrinsic": 0.76, "Bader": 1.06}, "centre's_intrinsic_spin_population": 0.92, "dipole_moment_D": 3.56, "highest_filled_level_eV": -6.25, "orbital_gap_eV": 2.89, "zero_point_energy_kJ_per_mol": 4.7, "entropy_at_298_K_J_per_mol_K": 319, "strongest_harmonic_infrared_bands_[cm⁻¹,km/mol]": [[106, 2], [327, 71], [347, 27]], "atoms_Å": "Bi 0.000 0.000 0.000; Cl 1.203 -1.969 0.754; Cl -2.207 -0.580 0.827"}}, {"species": "Et", "name": "ethyl radical", "formula": "C2H5", "smiles": "[CH2]C", "spin": "doublet", "⟨S²⟩_in_ωB97M-V": 0.753}], "run_times": ["search over shapes, conformers and spins, with the learned potential OrbMol-v2, 3 runs (3 to 10 atoms): 9 to 42 s each on 4 vCPUs (AMD EPYC, Intel Xeon).", "PBE0-D3(BJ) relaxations and vibrations, in the DFT code (10 atoms): 174 s on 8 vCPUs (AMD EPYC).", "single points in four functionals, with PBE0's charges and bond orders, in the DFT code (10 atoms): 73 s on 8 vCPUs (AMD EPYC).", "PBE0-D3(BJ) relaxations and vibrations, in the DFT code, 2 runs (3 to 7 atoms): 20 to 240 s each on 4 vCPUs (AMD EPYC).", "single points in four functionals, with PBE0's charges and bond orders, in the DFT code, 2 runs (3 to 7 atoms): 19 to 51 s each on 4 vCPUs (AMD EPYC).", "PBE0 single points without and with spin–orbit coupling, in the DFT code, 3 runs (3 to 10 atoms): 6 to 20 s each on 4 vCPUs (AMD EPYC).", "CCSD(T) in a triple-zeta basis, and MP2 in a quadruple-zeta one, in the DFT code (10 atoms): 69 s on 16 vCPUs (AMD EPYC).", "CCSD(T) in a triple-zeta basis, and MP2 in a quadruple-zeta one, in the DFT code (3 atoms): 29 s on 8 vCPUs (AMD EPYC).", "CCSD(T) in a triple-zeta basis, and MP2 in a quadruple-zeta one, in the DFT code (7 atoms): 9 s on 4 vCPUs (AMD EPYC).", "PBE0-D3(BJ) single points of the two unrelaxed fragments, in the DFT code (3 atoms): 12 s on 4 vCPUs (AMD EPYC)."]}